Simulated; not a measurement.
{"material": "amorphous Zr₇₂Hf₁₆Si₁₂ oxide", "family": "amorphous high-κ oxides", "design": {"base": "Zr", "second": "Si", "second_percent": 12, "third": "Hf", "third_percent": 16, "fourth": null, "fourth_percent": 0, "nitrogen": 0}, "nominal_atomic_percent": {"Hf": 5.33, "O": 66.67, "Si": 4.0, "Zr": 24.0}, "method": "One cell of this glass, which learned potentials quenched from the melt and DFT then relaxed. One cell's values scatter about the glass's. Springs kept the hot anions from pairing. So fast a quench leaves more disorder than a real glass has, and the composition may really crystallise or unmix. VASP then calculated the cells in r²SCAN+rVV10 at one k-point, without spin. A cell counts as relaxed if no force is over 0.15 eV/Å. A learned potential proposes how the ions follow a strain or a field, and directions in which it slides are pinned. That can leave one cell's modulus a fifth too high. The moduli are Voigt's averages, an upper bound. Neighbours are counted within 1.32 times the cation's usual distance to its three nearest anions, and their means are over the cations. The mean bond length averages each kind of bond's median. The formation energy is from the elements' crystals and molecules, whose runs had their own cutoff and k-meshes, with no correction. The electrons' responses are plain r²SCAN's. The spectrum is of independent electrons on a finer mesh, with the empty bands raised by HSE06's shift. Tauc's line is fitted where α is 30,000 to 200,000 per cm, and no gap is given where it ends well below the cells' lowest transitions. The index is at 633 nm, from ε∞ in a finite field, with that spectrum's dispersion.", "check_against_measurements": {"summary": "Against measurements on dense films and bulk glasses of oxides and oxynitrides, this method's mean error, and its root-mean-square error in a change, were: density 1% low and 5% (45 cases); Young's modulus 18% low and 21% (29 cases); index 1% high and 3% (34 cases); dielectric constant κ 3% low and 37% (76 cases); Tauc gap 13% low and 23% (31 cases, and 1 with no value). Over amorphous materials of all sorts, they were 1% high and 2% for 50 bond lengths, and 1% high and 13% for 53 coordination numbers. No formation energy or thermal conductivity was compared.", "properties": {"density": {"bar": "met", "least_change_taken_as_resolved": "12%"}, "Young's modulus": {"bar": "missed, with an error in a change of 21% (23% among films), against a bar of 11% and 64% for predicting no change", "least_change_taken_as_resolved": "26%"}, "refractive index": {"bar": "missed, with an error in a change of 4.1% among films, against a bar of 3.5% and 19% for predicting no change", "least_change_taken_as_resolved": "7%"}, "dielectric constant κ": {"bar": "missed, with an error in a change of 37% (45% among films), against a bar of 15% and 90% for predicting no change", "least_change_taken_as_resolved": "57%"}, "Tauc gap": {"bar": "missed, with an error in a change of 23%, against a bar of 9% and 39% for predicting no change", "least_change_taken_as_resolved": "26%"}, "mean bond length": {"bar": "missed, with an error in a change of 2.7% among films, against a bar of 2% and 22% for predicting no change", "least_change_taken_as_resolved": "4%"}, "mean coordination number": {"bar": "missed, with an error in a change of 13% (15% among films), against a bar of 10% and 69% for predicting no change", "least_change_taken_as_resolved": "17%"}}}, "known_limit": "In the comparison with measurements, five of nine films with much La or Zr had a calculated κ of 1.6 to 1.8 times the measured one, though two of LaLuO₃ had a third too little. So a rise in κ that comes from adding either may not be real.", "atoms_in_the_cell": {"Hf": 5, "O": 66, "Si": 4, "Zr": 24}, "density_g_per_cm3": 5.655, "youngs_modulus_gpa": 127.07, "mean_coordination": 6.121, "mean_bond_length_angstrom": 2.08, "formation_energy_ev_per_atom": -3.571, "static_dielectric_constant": 19.095, "refractive_index": 2.089, "tauc_gap_ev": 5.253, "bulk_modulus_gpa": 119.384, "shear_modulus_gpa": 48.038, "electronic_dielectric_constant": 4.228, "hse06_gap_between_levels_at_gamma_ev": 5.261, "failures": [], "structure_from_the_learned_potential": {"cubic_cell_side_angstrom": 10.773, "positions_angstrom": {"Hf": [[8.813, 7.147, 10.411], [9.195, 4.226, 1.207], [7.253, 10.393, 4.125], [9.553, 3.79, 6.487], [1.513, 3.515, 3.611]], "O": [[1.431, 1.196, 0.228], [10.228, 3.083, 0.1], [9.556, 6.317, 1.401], [5.055, 6.854, 2.88], [3.237, 10.493, 2.55], [4.693, 3.972, 7.272], [2.255, 4.04, 10.617], [10.192, 5.858, 6.18], [2.798, 2.414, 2.613], [3.974, 8.579, 0.459], [8.674, 0.62, 10.372], [10.77, 0.88, 8.917], [9.247, 8.962, 0.4], [8.756, 9.714, 8.231], [4.202, 1.218, 0.643], [6.806, 7.782, 0.978], [1.162, 9.866, 4.299], [6.614, 1.658, 4.143], [4.983, 3.231, 10.103], [7.354, 6.723, 6.244], [8.46, 5.141, 10.238], [6.996, 10.259, 6.176], [2.831, 4.032, 5.094], [4.307, 5.483, 0.411], [2.42, 5.553, 7.82], [6.525, 10.756, 2.218], [1.219, 9.524, 9.862], [7.349, 7.698, 9.105], [7.483, 5.843, 2.971], [0.347, 3.142, 5.309], [9.139, 0.536, 4.34], [9.437, 1.766, 6.679], [3.077, 9.473, 6.639], [3.873, 1.303, 5.025], [0.431, 1.632, 3.349], [7.286, 3.646, 1.094], [8.167, 4.465, 5.084], [1.774, 1.197, 6.762], [4.774, 6.473, 6.138], [10.575, 7.137, 3.671], [9.22, 8.293, 5.659], [0.157, 4.73, 2.644], [2.289, 6.872, 5.375], [6.059, 10.16, 10.073], [1.322, 6.756, 1.252], [5.582, 4.517, 4.676], [4.829, 1.281, 7.407], [9.365, 0.293, 1.859], [1.142, 9.683, 1.603], [3.847, 7.087, 9.055], [10.37, 6.929, 9.329], [5.247, 10.086, 4.316], [7.839, 4.013, 7.674], [7.404, 8.271, 3.565], [10.752, 4.002, 8.177], [5.898, 5.411, 8.85], [1.21, 7.974, 7.417], [2.941, 5.034, 2.682], [2.669, 8.034, 3.112], [6.977, 1.889, 9.002], [0.106, 10.043, 6.54], [3.402, 10.692, 9.174], [8.915, 2.815, 2.85], [5.222, 2.999, 2.468], [5.423, 8.768, 7.653], [2.776, 2.873, 8.514]], "Si": [[6.619, 7.207, 2.54], [0.165, 6.357, 2.268], [2.018, 9.493, 2.96], [9.636, 1.364, 3.001]], "Zr": [[0.496, 5.999, 7.909], [8.701, 0.849, 8.358], [3.744, 3.534, 1.163], [7.571, 8.558, 7.178], [6.968, 3.911, 9.672], [1.016, 2.736, 9.633], [4.628, 1.104, 3.144], [3.835, 5.754, 4.451], [6.908, 3.519, 3.358], [10.589, 10.623, 0.121], [8.651, 6.552, 4.684], [5.036, 1.209, 9.474], [3.347, 7.467, 7.11], [3.855, 4.812, 9.106], [4.817, 10.448, 6.228], [1.544, 10.193, 8.0], [3.356, 2.614, 6.567], [0.525, 8.26, 5.455], [7.575, 10.116, 0.689], [2.84, 10.431, 0.383], [3.303, 6.928, 1.461], [0.238, 0.975, 5.455], [6.327, 4.959, 6.57], [5.426, 8.143, 9.701]]}}, "structure_relaxed_by_dft": {"cubic_cell_side_angstrom": 10.767, "positions_angstrom": {"Hf": [[8.734, 7.164, 10.429], [9.233, 4.256, 1.226], [7.26, 10.374, 4.065], [9.582, 3.774, 6.48], [1.517, 3.512, 3.613]], "O": [[1.425, 1.202, 0.225], [10.322, 3.152, 0.122], [9.577, 6.368, 1.399], [5.061, 6.845, 2.938], [3.169, 10.521, 2.537], [4.687, 3.923, 7.303], [2.305, 4.07, 10.529], [10.21, 5.837, 6.201], [2.789, 2.432, 2.585], [3.959, 8.593, 0.477], [8.676, 0.779, 10.363], [10.754, 0.888, 8.898], [9.152, 9.035, 0.313], [8.645, 9.816, 8.227], [4.178, 1.218, 0.63], [6.78, 7.733, 0.975], [1.104, 9.887, 4.296], [6.634, 1.641, 4.118], [5.006, 3.304, 10.189], [7.345, 6.692, 6.246], [8.459, 5.154, 10.275], [6.968, 10.178, 6.075], [2.845, 3.972, 5.106], [4.319, 5.527, 0.45], [2.428, 5.503, 7.847], [6.49, 0.01, 2.171], [1.182, 9.506, 9.863], [7.299, 7.726, 9.09], [7.494, 5.819, 2.97], [0.348, 3.123, 5.29], [9.135, 0.532, 4.324], [9.435, 1.751, 6.649], [3.031, 9.438, 6.572], [3.868, 1.282, 4.975], [0.447, 1.624, 3.335], [7.325, 3.612, 1.111], [8.191, 4.451, 5.098], [1.766, 1.211, 6.768], [4.778, 6.397, 6.202], [10.578, 7.143, 3.691], [9.237, 8.259, 5.699], [0.165, 4.752, 2.654], [2.311, 6.833, 5.389], [5.999, 10.22, 10.019], [1.358, 6.759, 1.271], [5.604, 4.47, 4.722], [4.867, 1.195, 7.313], [9.334, 0.308, 1.845], [1.086, 9.683, 1.592], [3.875, 7.072, 9.059], [10.247, 6.976, 9.266], [5.238, 10.069, 4.216], [7.891, 3.934, 7.704], [7.418, 8.251, 3.559], [0.041, 3.962, 8.163], [5.96, 5.375, 8.826], [1.23, 7.941, 7.455], [2.936, 5.043, 2.716], [2.624, 8.075, 3.145], [6.858, 1.902, 9.011], [0.114, 10.013, 6.55], [3.38, 10.604, 9.152], [8.946, 2.835, 2.859], [5.225, 3.016, 2.462], [5.39, 8.75, 7.594], [3.0, 2.586, 8.648]], "Si": [[6.624, 7.185, 2.542], [0.183, 6.383, 2.28], [1.956, 9.522, 2.958], [9.641, 1.369, 2.993]], "Zr": [[0.49, 5.995, 7.946], [8.627, 0.949, 8.34], [3.742, 3.591, 1.185], [7.571, 8.549, 7.156], [6.981, 3.884, 9.732], [1.063, 2.712, 9.607], [4.627, 1.092, 3.071], [3.871, 5.679, 4.504], [6.925, 3.498, 3.363], [10.558, 10.639, 0.099], [8.657, 6.529, 4.7], [4.858, 1.344, 9.398], [3.352, 7.443, 7.119], [3.902, 4.848, 9.123], [4.799, 10.369, 6.137], [1.541, 10.176, 8.01], [3.392, 2.528, 6.559], [0.562, 8.243, 5.473], [7.531, 10.243, 0.598], [2.81, 10.41, 0.382], [3.334, 6.958, 1.53], [0.231, 0.951, 5.445], [6.356, 4.912, 6.629], [5.395, 8.242, 9.681]]}}, "run_times": ["melt and quench on the learned potential PET-MAD-S 1.6 (with VASP's single points, to correct its pressure), 6 runs (99 to 102 atoms): 5,384 to 5,992 s each on 4 vCPUs (AMD EPYC).", "r²SCAN+rVV10 relaxation in VASP, 6 runs (99 to 102 atoms): 344 to 964 s each on 16 vCPUs (AMD EPYC, Intel Xeon).", "r²SCAN response to a field in VASP, 4 runs (99 to 102 atoms): 874 to 1,886 s each on 16 vCPUs (AMD EPYC, Intel Xeon).", "r²SCAN+rVV10 force constants in VASP, 4 runs (99 to 102 atoms): 529 to 761 s each on 16 vCPUs (AMD EPYC, Intel Xeon).", "r²SCAN+rVV10 elastic constants in VASP, 6 runs (99 to 102 atoms): 778 to 1,327 s each on 16 vCPUs (AMD EPYC).", "HSE06 levels in VASP, 4 runs (99 to 102 atoms): 212 to 363 s each on 16 vCPUs (AMD EPYC).", "r²SCAN optical spectrum in VASP, 4 runs (99 to 102 atoms): 678 to 920 s each on 16 vCPUs (AMD EPYC, Intel Xeon)."]}